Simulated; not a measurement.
{"formula": "TlGeVTe3", "space_group": "P2_1/m", "property": "Bader charges", "method": {"name": "r²SCAN+rVV10, with Bader's analysis of the density", "program": "our DFT code", "known_error": "In our tests on over 100 crystals, our DFT code's and VASP's mean charges of an element differed by 0.01 e in the median, and by about 0.3 e at most, in perchlorates, where our DFT code's match a calculation with all the electrons."}, "notes": ["Sites are numbered by element in the order of the structure's list, and are given only where an element's atoms differ by 0.05 e or more.", "A Bader charge is not an oxidation state: in a salt it's usually smaller, and in an alloy it also counts how the atoms share the space.", "Our own script averages the atoms' charges, and gives any maximum of the density on a bond between two like atoms of a non-metal or metalloid to those atoms.", "Electrons between the atoms, as in an electride, count as an atom's unless the density has a maximum there.", "The values leave out spin–orbit coupling.", "The remaining notes are on the crystal's structure and ground state.", "r²SCAN+rVV10 can give a metal moments that are too large, or that the real one lacks, and can choose the wrong order."], "caution": "The crystal's structure or ground state is in some doubt; see the notes after the results.", "structure": {"cell": {"a": 8.649, "b": 4.021, "c": 10.842, "beta": 110.98}, "sites": [["Tl", "2e", 0.2077, 0.25, 0.287], ["Ge", "2e", 0.1209, 0.25, 0.5509], ["V", "2e", 0.6094, 0.25, 0.1313], ["Te", "2e", 0.1439, 0.25, 0.8016], ["Te", "2e", 0.6194, 0.25, 0.8899], ["Te", "2e", 0.6465, 0.25, 0.4092]], "relaxed_in": "r²SCAN+rVV10", "starting_structure": "a calculated one from the Open Quantum Materials Database"}, "values": {"mean_charges_e": {"Tl": 0.5, "Ge": 0.27, "V": 1.16, "Te": -0.64}, "charges_of_unlike_sites_e": {"Te1": -0.62, "Te2": -0.8, "Te3": -0.51}, "mean_basin_volumes_Å3": {"Tl": 31.0, "Ge": 19.6, "V": 12.3, "Te": 37.2}}, "ground_state": {"method": "r²SCAN+rVV10", "program": "our DFT code", "energy_above_hull_meV_per_atom": 59, "magnetic_order": "ferromagnetic", "kind_of_order_is_decided_in_this_method": false}, "notes_on_the_results": {"notes": ["The remaining notes are on the crystal's structure and ground state.", "The magnetic order is undecided, since the lowest states are too close to rank with confidence.", "The ground state's bands, in r²SCAN+rVV10, touch or overlap only slightly, and that functional can close a real gap.", "Spin–orbit coupling takes the ground state's density of states at the Fermi level from 0.11 to 0.16 per eV per atom."]}, "run_times": {"this_property": ["Our DFT code, r²SCAN+rVV10 single point with Bader charges (12 atoms, 264 k-points, spin-polarised): 89 s on 16 vCPUs (Intel Xeon)."]}}